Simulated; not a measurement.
{"formula": "Ti2I2BrCl", "space_group": "Pmn2_1", "property": "orbital make-up of the electronic states", "method": {"name": "r²SCAN+U+rVV10 (U = 1.4 eV on Ti), with Löwdin's projections of the states", "program": "our DFT code", "known_error": "In our tests on eleven compounds of Cr to Ni, VASP's U, which acts on other orbitals than our DFT code's, gave the d states 1 to 9 points more of the valence edge, in one made the lowest empty state another band's, and moved the d states' centre up by up to 0.4 eV and the anion's p down by up to 0.6 in the five where those were compared, while another choice of orbitals often changes a share by 10 to 60% of itself."}, "notes": ["Our DFT code projects the states on free atoms' orbitals, made orthogonal by Löwdin's method, and our own script averages over energy, so counts and shares are approximate.", "A shell's centre is the mean energy of the middle 80% of its filled states, over all its element's atoms, and its marks are the means around their 10% and 90% points. Its count includes its share of the bonds, so a formally empty shell has one too.", "Energies are from the valence-band top, and states are counted down to −17 eV. A shell may have gaps between its marks, so its centre is a mean and needn't be a level. Weight in a distant band can pull a mark far out, and the centre too.", "The U lowers the filled states of the shell that it acts on and raises the empty ones, so these figures depend on its size.", "The shares of the highest filled and the lowest empty state are means over any states that are degenerate with them. Those within 0.3 eV can differ, since a flatter band nearby can outweigh that state.", "The rest of the states lies in shells that aren't named, such as most elements' outer s, or in no orbital, as between the atoms. Most metals' empty p shells aren't projected on, so their neighbours' counts and shares take in part of that weight.", "These states are calculated without spin–orbit coupling, which would split Br 4p and I 5p.", "The remaining notes are on the crystal's structure and ground state.", "In our tests on five chlorides and bromides, the gap in r²SCAN with a U was up to 1.5 eV too narrow.", "r²SCAN+U+rVV10 can choose the wrong magnetic order, or give one to a crystal that really has none."], "caution": "The crystal's structure or ground state is in some doubt; see the notes after the results.", "structure": {"cell": {"a": 4.029, "b": 6.856, "c": 13.144}, "sites": [["Ti", "2a", 0, -0.0336, -0.0017], ["Ti", "2a", 0, 0.5169, 0.5], ["I", "2a", 0, 0.3094, 0.8658], ["I", "2a", 0, 0.8605, 0.6306], ["Br", "2a", 0, 0.1903, 0.3857], ["Cl", "2a", 0, 0.6404, 0.0954]], "relaxed_in": "r²SCAN+U+rVV10 (U = 1.4 eV on Ti)", "starting_structure": "a calculated one from the Open Quantum Materials Database"}, "values": {"filled_shells": {"Ti 3d": {"electrons_per_atom": 2.7, "centre_eV": -1.11, "lower_mark_eV": -4.7, "upper_mark_eV": 0.0}, "I 5p": {"electrons_per_atom": 5.4, "centre_eV": -2.92, "lower_mark_eV": -4.4, "upper_mark_eV": -2.0}, "Br 4p": {"electrons_per_atom": 5.5, "centre_eV": -3.79, "lower_mark_eV": -5.0, "upper_mark_eV": -2.5}, "Cl 3p": {"electrons_per_atom": 5.5, "centre_eV": -4.5, "lower_mark_eV": -5.2, "upper_mark_eV": -3.1}}, "shares_within_0.3_eV_of_the_valence_band_top_percent": {"Ti 3d": 86, "I 5p": 7, "Br 4p": 3, "Cl 3p": 2, "the rest": 2}, "shares_within_0.3_eV_of_the_conduction_band_bottom_percent": {"Ti 3d": 93, "I 5p": 2, "Cl 3p": 1, "Br 4p": 1, "the rest": 4}, "shares_of_the_highest_filled_state_percent": {"Ti 3d": 82, "I 5p": 10, "Br 4p": 4, "Cl 3p": 2, "the rest": 1}, "shares_of_the_lowest_empty_state_percent": {"Ti 3d": 89, "I 5p": 1, "Cl 3p": 1, "Br 4p": 1, "the rest": 8}}, "ground_state": {"method": "r²SCAN+U+rVV10", "program": "our DFT code", "energy_above_hull_meV_per_atom": 16, "magnetic_order": "antiferromagnetic"}, "notes_on_the_results": {"notes": ["The remaining notes are on the crystal's structure and ground state.", "The crystal's relaxation moved far from the starting structure.", "In its magnetic order, a distortion shifts atoms by up to 0.01 Å, which is averaged out in the structure that is given.", "The electrons with a U may settle in several states, and this is the lowest that a search found in this cell."]}, "run_times": {"this_property": ["Our DFT code, r²SCAN+U+rVV10 single point with density of states (24 atoms, 48 k-points, 320-point k-mesh for the density of states, spin-polarised): 9.6 min on 16 vCPUs (Intel Xeon)."]}}